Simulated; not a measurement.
{"formula": "Ca2CuO2Cl2", "space_group": "I4/mmm", "property": "band gap and magnetic moments under pressure", "method": {"name": "r²SCAN, from cells of slightly less and more volume with the shape and atoms relaxed, at 0 K", "program": "dft", "known_error": "In our tests of r²SCAN on nine mostly stiff crystals without moments, the gap's dE/d ln V was on average 1.0 eV from the measured one and its dE/dP 7 meV per GPa, though a soft crystal's error per GPa can be many times that, and those tests say nothing of a magnet's slopes."}, "notes": ["The remaining notes are on the crystal's structure and ground state.", "r²SCAN can choose the wrong magnetic order, or give one to a crystal that really has none."], "caution": "Some of these results are doubtful; see the notes after them.", "values": {"gap_slope_with_pressure_meV_per_GPa": 0.8, "gap_slope_with_log_volume_eV": -0.03, "least_direct_gap_slope_with_log_volume_eV": 0.34, "log_moment_slope_with_log_volume": 0.07, "hydrostatic_bulk_modulus_GPa": 38.5}, "structure": {"cell": {"a": 3.843, "c": 15.279}, "sites": [["Ca", "4e", 0, 0, 0.3978], ["Cu", "2a", 0, 0, 0], ["O", "4c", 0, 0.5, 0], ["Cl", "4e", 0, 0, 0.1804]], "relaxed_in": "r²SCAN", "starting_structure": "a measured one from the Crystallography Open Database"}, "ground_state": {"method": "r²SCAN", "program": "dft", "energy_above_hull_meV_per_atom": 0, "band_gap_eV": 0.72, "magnetic_order": "antiferromagnetic"}, "notes_on_the_results": {"notes": ["With 2% less and more volume (steps of 0.02 in ln V), and the shape and atoms relaxed, in the same magnetic order, the pressure changes by +0.93 and −0.61 GPa, which is a bulk modulus of 38.5 GPa. Each 1% of volume changes a by 0.03% and c by 0.94%.", "The r²SCAN gap changes by +2 meV when squeezed and by 0 meV when stretched, so dE/d ln V is −0.03 eV and dE/dP is 0.8 meV per GPa. The two sides differ, so that slope is rough.", "The least direct gap changes by −9 meV when squeezed and by +5 meV when stretched, so its dE/d ln V is 0.34 eV and its dE/dP is −8.9 meV per GPa. The two sides differ, so that slope is rough.", "The integral of the spin density's size, which is 0.10 μB per atom, changes by −0.15% when squeezed and by +0.13% when stretched, so d ln m/d ln V is 0.07.", "A slope of under 1 eV in the volume is within the method's error, so even its sign is unsure.", "The remaining notes are on the crystal's structure and ground state.", "Without a U, the gap in r²SCAN of a compound with moments on an open d shell can be several times too narrow."]}, "run_times": {"this_property": ["r²SCAN relaxation in a fixed cell, 8 runs (14 atoms, 200 k-points, spin-polarised): from 16 s (3 steps) to 29 s (4 steps) on 16 vCPUs (AMD EPYC), summing to 2.7 min.", "r²SCAN single point with band energies, 3 runs (14 atoms, 200 k-points, bands at 49 k-points, spin-polarised): 15 to 21 s each on 16 vCPUs (AMD EPYC), summing to 56 s.", "Together these used 58 vCPU-minutes."]}}